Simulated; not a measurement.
{"formula": "TlSmMo2O8", "space_group": "P4/nnc", "property": "band gap", "method": {"name": "HSE06, without phonons or spin–orbit coupling, but for the values that name the coupling", "program": "our DFT code"}, "notes": ["HSE06's band edges were sought on its k-mesh, at points where the ground state's bands lie at or near their edges, and where its own levels pointed to a narrower gap. So a place that symmetry doesn't fix is usually taken from those bands, and is only rough.", "Real 4f levels can lie within the gap, and absorb light below it.", "Coordinates of k are in the reciprocal axes of the conventional cell.", "The remaining notes are on the crystal's structure and ground state.", "Sm is calculated as trivalent, with its 4f electrons held in the core, so their moment and levels are left out. Its PAW file is pslibrary's, regenerated with an added f projector that was set by agreement with VASP.", "Sm's empty 4f level may really lie below the conduction band, and narrow the gap.", "The ground state's values with spin–orbit coupling are our DFT code's without it, plus the changes that VASP finds in r²SCAN, since our DFT code can't add it with our PAW files that hold 4f electrons in the core."], "values": {"band_gap_eV": 4.56, "gap_type": "indirect, but nearly direct", "valence_top_at": "A", "conduction_bottom_at": "near k = (0.5, 0.5, 0.25)", "least_direct_gap_eV": 4.58, "least_direct_gap_at": "near k = (0.5, 0.5, 0.25)", "band_gap_with_spin_orbit_eV": 4.51, "least_direct_gap_with_spin_orbit_eV": 4.53}, "structure": {"origin_choice": 2, "cell": {"a": 6.256, "c": 9.491}, "sites": [["Tl", "2a", 0.25, 0.25, 0.25], ["Sm", "2b", 0.25, 0.25, 0.75], ["Mo", "4d", 0.25, 0.75, 0], ["O", "16k", 0.0541, 0.636, 0.1116]], "relaxed_in": "r²SCAN", "starting_structure": "a calculated one from the Materials Project"}, "ground_state": {"method": "r²SCAN", "program": "our DFT code", "energy_above_hull_meV_per_atom": 0, "band_gap_eV": 3.76, "band_gap_with_spin_orbit_eV": 3.71, "magnetic_order_without_4f_moments": "none"}, "notes_on_the_results": {"notes": ["At their nearest, the two edges' k-points lie 0.17 Å⁻¹ apart.", "The gap with spin–orbit coupling is HSE06's, less the 0.05 eV that the coupling takes from the gap in VASP's r²SCAN on this structure. That is only an estimate. The least direct gap with it is estimated in the same way. The coupling can't be added in our DFT code, since our PAW files with 4f electrons in the core are only scalar-relativistic."], "on_the_method": {"known_error": "In our tests on 35 oxides of early transition metals to which it gave over 4 eV, HSE06's gap was always wider than the measured one, mostly an edge of absorption, by 1.0 eV on average."}}, "run_times": {"this_property": ["Our DFT code, HSE06 single point with band energies (24 atoms, 18 k-points, bands at 7 k-points): 2.5 min on 16 vCPUs (AMD EPYC)."]}}